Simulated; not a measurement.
{"formula": "Y3IrAu2Zn3", "space_group": "P-62m", "property": "Mössbauer parameters", "of": {"nucleus": "193Ir"}, "method": {"name": "r²SCAN", "program": "our DFT code", "known_error": "In our tests its isomer shifts missed 7 measured ones by 0.12 mm/s on average, of a range of 2.5, but none was in an alloy."}, "notes": ["The parameters are for atoms at rest. They are calculated with harder PAW data than usual. Velocities are for the γ ray of 73 keV. The splitting has the sign of eQVzz, for the ground level's tabulated quadrupole moment Q of +751 mb (Stone, IAEA, INDC(NDS)-0833, 2021).", "The isomer shift is against Ir metal, from the density at the nucleus by a straight line that is fitted to the measured shifts of 7 sites. So few sites make the known error itself unsure, and five of them are complex ions, which we calculated in salts of our own choice. We have compared this nucleus's splitting with measurement in only one oxide, where they agreed.", "Spin–orbit coupling is left out, which can move the gradients at and beside Ir and Au. In our tests it moved some heavy elements' by next to nothing, and Bi's in Bi₂Se₃ by over half.", "In our repeats, our DFT code's and VASP's largest splittings of this nucleus differed by over a quarter in 8 of 34 crystals."], "caution": "Some of these results are doubtful; see the notes after them.", "values": {"sites": {"Ir": {"isomer_shift_mm_per_s": 1.2}}}, "structure": {"cell": {"a": 7.19, "c": 4.061}, "sites": [["Y", "3f", 0.3971, 0, 0], ["Ir", "1a", 0, 0, 0], ["Au", "2d", "1/3", "2/3", 0.5], ["Zn", "3g", 0.7675, 0, 0.5]], "relaxed_in": "r²SCAN", "starting_structure": "a calculated one from the Open Quantum Materials Database"}, "ground_state": {"method": "r²SCAN", "program": "our DFT code", "energy_above_hull_meV_per_atom": 22, "magnetic_order": "none"}, "notes_on_the_results": {"notes": ["At Ir, a coarser mesh of k-points changes the quadrupole splitting by 0.08 mm/s.", "So its gradient, in 10²¹ V/m², isn't given as a value: Vzz = −1.84 along c and η = 0.", "By Löwdin's projections, Ir's d orbitals hold 8.45 electrons, and dxy + dx²−y² − (dxz + dyz)/2 − dz² is −0.01, with z along the axis of Vzz. These counts move charge from anions to cations, so they compare only between sites with like neighbours, and to about 0.03 electron. A positive imbalance makes Vzz more positive, but uneven p orbitals, which aren't counted, often outweigh it."]}, "run_times": {"this_property": ["Our DFT code, r²SCAN single point with electric field gradients (9 atoms, 2,880 k-points, 800 eV cutoff): 60 s on 16 vCPUs (AMD EPYC).", "Our DFT code, r²SCAN single point with electric field gradients (9 atoms, 1,296 k-points, 800 eV cutoff): 2.7 min on 4 vCPUs (AMD EPYC).", "Our DFT code, r²SCAN single point (9 atoms, 588 k-points): 37 s on 4 vCPUs (AMD EPYC).", "Together these used 29 vCPU-minutes."]}}